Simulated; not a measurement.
{"formula": "Ba2PtAuZn6", "space_group": "Fm-3m", "property": "relaxed structure and formation energy", "method": {"name": "r²SCAN", "program": "dft", "known_error": "On alloys and other crystals with few anions or none in our tests, it missed measured formation enthalpies by 0.05 eV per atom and volumes by 1.5% on average. Its competing phases and elements may have used any of our builds. Put on one zero, their energies agreed within 0.13 meV per atom in nine of ten, but about one magnetic run in fifty ended in another state."}, "notes": ["A learned potential took the relaxation's first steps, and DFT finished it. No distortion of lower symmetry was looked for, except any that an order of spins or orbitals brings, so the crystal may be unstable against one.", "The values with spin–orbit coupling rest on a further run, with no atom moved and the spins started along c. All the others leave it out.", "The hull is built from a list of measured and predicted phases of these elements, in the same method. Most of those were relaxed by a learned potential and then loosely by DFT, which in a few left the potential's cell as it was.", "In our tests the cohesive energies of 22 transition metals missed by 0.4 eV per atom on average, and a compound carries its elements' errors in proportion.", "The states at the Fermi level are averaged over about 0.1 eV.", "The formation energy is relative to bcc Ba, fcc Pt, fcc Au and hcp Zn.", "Our list of phases has no other structure of this formula, so none was compared."], "caution": "Some of these results are doubtful; see the notes after them.", "structure": {"cell": {"a": 9.839}, "sites": [["Ba", "8c", 0.25, 0.25, 0.25], ["Pt", "4a", 0, 0, 0], ["Au", "4b", 0.5, 0.5, 0.5], ["Zn", "24e", 0.2472, 0, 0]], "relaxed_in": "r²SCAN", "before_relaxation": {"source": "a calculated one from the Alexandria database", "space_group": "Fm-3m", "cell": {"a": 9.971}, "sites": [["Ba", "8c", 0.25, 0.25, 0.25], ["Pt", "4a", 0, 0, 0], ["Au", "4b", 0.5, 0.5, 0.5], ["Zn", "24e", 0.247, 0, 0]]}}, "values": {"formation_energy_eV_per_atom": -0.379, "energy_above_hull_meV_per_atom": 94, "cohesive_energy_eV_per_atom": 2.58, "band_gap_eV": 0.0, "states_at_fermi_level_per_eV_per_atom": 0.54, "unenhanced_sommerfeld_coefficient_mJ_per_K2_per_mol_of_atoms": 1.27, "density_g_per_cm3": 7.39, "volume_Å3_per_atom": 23.81, "magnetic_order": "ferromagnetic", "kind_of_order_is_decided_in_this_method": false, "formation_energy_with_spin_orbit_eV_per_atom": -0.386, "band_gap_with_spin_orbit_eV": 0.0, "states_at_fermi_level_with_spin_orbit_per_eV_per_atom": 0.52, "dimensions_of_bonding": 3, "is_polar": false, "nearest_neighbours_Å": {"Pt–Zn": 2.43, "Au–Zn": 2.49, "Ba–Zn": 3.48}, "neighbours": {"Ba": "12 Zn at 3.48 Å [cuboctahedron]", "Pt": "6 Zn at 2.43 Å [octahedron]", "Au": "6 Zn at 2.49 Å [octahedron]", "Zn": "1 Pt at 2.43 Å, 1 Au at 2.49 Å (Pt–Zn–Au 180°), 8 Zn (4 at 3.44 and 4 at 3.52 Å) and 4 Ba at 3.48 Å"}, "lowest_mixture_of_other_formulas": [{"formula": "BaZn5", "space_group": "Cmcm", "share_of_atoms": 0.285, "formation_energy_eV_per_atom": -0.26, "structure_is_from": "the Materials Project"}, {"formula": "BaPt2Zn9", "space_group": "I4_1/amd", "share_of_atoms": 0.27, "formation_energy_eV_per_atom": -0.422, "structure_is_from": "Alexandria"}, {"formula": "Ba3Au4Zn2", "space_group": "C2/m", "share_of_atoms": 0.225, "formation_energy_eV_per_atom": -0.676, "structure_is_from": "Alexandria"}, {"formula": "BaPtZn2", "space_group": "Cmcm", "share_of_atoms": 0.22, "formation_energy_eV_per_atom": -0.602, "structure_is_by_analogy": true}], "energy_above_that_mixture_meV_per_atom": 94}, "notes_on_the_results": {"notes": ["The magnetic order is undecided, since the lowest states are too close to rank with confidence. DFT often gives a metal weak moments that the real one lacks, so this one's may not be real."]}, "run_times": {"relaxation_and_ground_state": ["The learned potential PET-MAD, first guess at the structure, which DFT may not use (10 atoms): 25 s on 4 vCPUs (AMD EPYC).", "r²SCAN single point, 11 runs: from 5 s (10 atoms, 5×5×5 k-mesh, light settings) to 65 s (20 atoms, 64 k-points, spin-polarised, light settings) on 4 vCPUs (Intel Xeon), summing to 4.9 min.", "r²SCAN relaxation (10 atoms, 6×6×6 k-mesh, spin-polarised, 4 steps): 24 s on 16 vCPUs (Intel Xeon).", "r²SCAN single point with band energies (10 atoms, 7×7×7 k-mesh, bands at 45 k-points, spin-polarised): 9 s on 16 vCPUs (AMD EPYC).", "r²SCAN single point with density of states (10 atoms, 5×5×5 k-mesh, 10×10×10 k-mesh for the density of states, spin-polarised): 10 s on 16 vCPUs (AMD EPYC).", "r²SCAN+SOC single point with density of states (10 atoms, 5×5×5 k-mesh, 10×10×10 k-mesh for the density of states): 47 s on 16 vCPUs (Intel Xeon).", "Together these used 45 vCPU-minutes."]}}